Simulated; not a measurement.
{"material": "ZrZn on BeTe(110)", "family": "metallic compounds on III–V and II–VI semiconductors", "design": {"semiconductor": "BeTe", "face": "(110)", "contact": "ZrZn"}, "name": "ZrZn on BeTe(110)", "semiconductor": "BeTe", "semiconductor_face": "(110)", "contact": "ZrZn", "contact_structure": "relaxed from COD 1540230", "contact_space_group": "Pm-3m", "spin": "none, so any magnetic order is left out", "terminating_element": null, "segregated_element": null, "method": "Periodic cells of alternating semiconductor and contact, each with two interfaces and its own orientation of the contact, which takes the strain. The learned potential PET-MAD chose each cell's endings and arrangement. Our DFT code then relaxed all but the semiconductor's middle in r²SCAN (PAW, 480 eV). A barrier joins r²SCAN's Fermi level to the bulk's HSE06 band edges through the electrostatic potential in that middle, with spin–orbit coupling in the valence edge. It and the interface energy are means of the cell's two interfaces. The interface energy is against the bulk semiconductor and the strained contact, whose strain energy is the learned potential's, at the chemical potentials given, which are in the middle of any range that is left free, and against the pure element for any added atoms. That with no reservoir has each cell at the potentials that favour it least, of those that the two crystals allow. A relaxation has settled once its forces are under 0.12 eV/Å and the next step promises under 0.03 eV, or once they are under 0.35 eV/Å and two steps have gained under 0.03 eV.", "check_against_measurements": {"summary": "This method failed its comparison with measurements on such contacts. Against 47 published barriers of cleanly laid contacts on III–V crystals, nearly all pure metals and two on an antimony-covered face, it was 0.30 eV off (root mean square), and 0.19 eV too low on average. The difference between two contacts on one crystal was 0.22 eV off, which is worse than the 0.17 eV of predicting none, though the difference between two semiconductors under one metal did beat that. These compounds, the ordered alloys and interface energies are unchecked. So these values are this method's, and aren't known to be a real contact's.", "properties": {}}, "notes": ["every interface is clean and at 0 K; the search lets the outer 3 to 4 Å of each crystal mix, which for a reactive metal can take up most or all of the contact, as that may be only 11 Å thick", "the search is short and can miss the lowest arrangement, and the barriers have no image lowering or band bending", "the k-mesh is shifted to leave out the zone's centre, so states at a band's very edge aren't sampled; a negative barrier means that the Fermi level lies in the band, and its size is rough", "VASP supplied the band edges' small steps from the k-mesh to the true extrema, and the spin–orbit shift", "the comparison with measurements above has no II–VI crystal; in a separate one, electron barriers on ZnS, ZnTe and CdTe were nearly 0.4 eV too low"], "caution": "Some of these results are doubtful; see the notes after them.", "electron_barrier_eV": 1.32, "hole_barrier_eV": 1.09, "hse06_band_gap_eV": 2.41, "interface_energy_J_per_m2": 0.2, "interface_energy_with_no_reservoir_J_per_m2": 0.83, "values_are": "means over the cells", "cells_without_a_result": 0, "barrier_standard_error_eV": 0.28, "barrier_standard_error_is": "from these cells' scatter", "chemical_potentials_against_the_elements_eV": {"Be": -0.47, "Te": -0.47, "Zr": -0.33, "Zn": -0.33}, "cells": [{"contact_face": "(100)", "contact_strains_percent": [4.3, -1.7], "area_angstrom2": 68.0, "formula": "Be33Te41Zn24Zr30", "electron_barrier_eV": 1.59, "hole_barrier_eV": 0.82, "interface_energy_J_per_m2": 0.13, "k_mesh": [4, 4, 1], "largest_force_eV_per_angstrom": 0.091, "relaxation_settled": true, "thickest_mixed_layer_angstrom": 0.0, "contact_atoms": 54, "contact_atoms_over_3.6_angstrom_from_the_semiconductors": 38, "structure_from_the_learned_potential": {"lattice_angstrom": [[4.002, 5.66, 0.0], [-8.005, 5.66, 0.0], [-3.282, 0.502, 43.815]], "species": ["Zr", "Zr", "Zr", "Zr", "Zr", "Zr", "Zn", "Zn", "Zn", "Zn", "Zn", "Zn", "Zr", "Zr", "Zr", "Zr", "Zr", "Zr", "Te", "Te", "Te", "Te", "Te", "Te", "Te", "Be", "Be", "Be", "Be", "Be", "Be", "Te", "Te", "Te", "Te", "Te", "Te", "Be", "Be", "Be", "Te", "Te", "Te", "Be", "Be", "Be", "Te", "Te", "Te", "Be", "Be", "Be", "Te", "Te", "Te", "Be", "Be", "Be", "Te", "Te", "Te", "Be", "Be", "Be", "Te", "Te", "Te", "Be", "Be", "Be", "Te", "Te", "Te", "Be", "Be", "Be", "Te", "Te", "Te", "Be", "Be", "Be", "Be", "Be", "Be", "Te", "Te", "Te", "Te", "Te", "Te", "Te", "Zr", "Zr", "Zr", "Zr", "Zr", "Zr", "Zn", "Zn", "Zn", "Zn", "Zn", "Zn", "Zr", "Zr", "Zr", "Zr", "Zr", "Zr", "Zn", "Zn", "Zn", "Zn", "Zn", "Zn", "Zr", "Zr", "Zr", "Zr", "Zr", "Zr", "Zn", "Zn", "Zn", "Zn", "Zn", "Zn"], "cartesian_positions_angstrom": [[-1.431, 5.568, -18.685], [-0.76, 0.848, -18.686], [1.224, 3.654, -18.685], [-3.449, 2.713, -18.68], [-6.11, 4.612, -18.678], [-4.109, 7.443, -18.673], [-3.767, 5.08, -17.172], [-4.454, 9.818, -17.17], [0.888, 6.035, -17.122], [-1.093, 3.192, -17.121], [-6.488, 7.004, -16.951], [-1.73, 7.892, -16.953], [-6.112, 4.617, -15.468], [-4.109, 7.448, -15.466], [-1.499, 5.501, -15.372], [-3.399, 2.792, -15.359], [1.286, 3.726, -15.359], [-0.813, 0.776, -15.354], [0.641, 6.199, -13.602], [-0.861, 3.029, -13.586], [-3.96, 5.219, -13.58], [-4.255, 9.674, -13.571], [-6.008, 7.17, -10.171], [-2.001, 7.174, -10.163], [2.0, 7.166, -10.102], [-4.006, 6.044, -9.561], [0.008, 0.378, -9.537], [-0.015, 6.044, -9.531], [-2.0, 8.46, -8.065], [-6.004, 8.456, -8.069], [-2.004, 2.819, -8.036], [-4.007, 4.239, -8.007], [-4.001, 9.887, -8.004], [0.002, 4.23, -8.0], [-2.001, 7.075, -6.004], [-6.004, 7.075, -6.004], [-2.001, 1.415, -6.004], [-4.002, 5.66, -6.004], [-8.005, 5.66, -6.004], [0.0, 5.66, -6.004], [-4.002, 4.245, -4.002], [-4.002, 9.905, -4.002], [0.0, 4.245, -4.002], [-2.001, 8.49, -4.002], [-6.004, 8.49, -4.002], [-2.001, 2.83, -4.002], [-2.001, 7.075, -2.001], [-6.004, 7.075, -2.001], [-2.001, 1.415, -2.001], [-4.002, 5.66, -2.001], [-8.005, 5.66, -2.001], [0.0, 5.66, -2.001], [-4.002, 4.245, 0.0], [-4.002, 9.905, 0.0], [0.0, 4.245, 0.0], [-2.001, 8.49, 0.0], [-6.004, 8.49, 0.0], [-2.001, 2.83, 0.0], [-2.001, 7.075, 2.001], [-6.004, 7.075, 2.001], [-2.001, 1.415, 2.001], [-4.002, 5.66, 2.001], [-8.005, 5.66, 2.001], [0.0, 5.66, 2.001], [-4.002, 4.245, 4.002], [-4.002, 9.905, 4.002], [0.0, 4.245, 4.002], [-2.001, 8.49, 4.002], [-6.004, 8.49, 4.002], [-2.001, 2.83, 4.002], [-2.001, 7.075, 6.004], [-6.004, 7.075, 6.004], [-2.001, 1.415, 6.004], [-4.002, 5.66, 6.004], [-8.005, 5.66, 6.004], [0.0, 5.66, 6.004], [-4.006, 9.89, 8.001], [-4.005, 4.221, 8.002], [-0.008, 4.236, 8.006], [-6.01, 8.48, 8.032], [-2.008, 8.457, 8.066], [-2.004, 2.797, 8.067], [-0.02, 0.381, 9.529], [-4.003, 6.037, 9.524], [-0.008, 6.037, 9.558], [-6.011, 7.166, 10.097], [-2.013, 7.163, 10.166], [1.995, 7.168, 10.17], [0.094, 4.768, 13.546], [-4.209, 3.568, 13.562], [-7.312, 5.749, 13.543], [-4.818, 8.249, 13.608], [0.651, 2.328, 15.337], [-4.77, 5.98, 15.346], [2.567, 5.058, 15.346], [-2.659, 8.946, 15.358], [-0.05, 6.995, 15.445], [-2.051, 4.165, 15.45], [-2.43, 6.554, 16.932], [-1.677, 1.782, 16.936], [-5.052, 8.408, 17.111], [-7.067, 5.588, 17.116], [0.297, 4.624, 17.15], [-4.398, 3.705, 17.163], [-0.05, 6.992, 18.656], [0.605, 2.268, 18.67], [-2.05, 4.165, 18.661], [-4.708, 6.064, 18.669], [2.622, 5.121, 18.672], [-2.727, 8.864, 18.672], [-1.721, 1.812, 20.282], [-7.046, 5.578, 20.277], [-4.393, 3.7, 20.269], [0.288, 4.635, 20.275], [-5.066, 8.42, 20.283], [-2.38, 6.522, 20.282], [2.621, 5.111, 21.905], [-2.719, 8.882, 21.902], [-0.049, 6.999, 21.893], [0.617, 2.278, 21.907], [-4.717, 6.055, 21.9], [-2.053, 4.165, 21.895], [-1.718, 1.811, 23.515], [-7.05, 5.582, 23.531], [-4.396, 3.704, 23.522], [0.275, 4.647, 23.525], [-5.059, 8.419, 23.52], [-2.374, 6.522, 23.52]]}, "structure_relaxed_in_r2scan": {"lattice_angstrom": [[4.002, 5.66, 0.0], [-8.005, 5.66, 0.0], [-3.278, 0.511, 43.705]], "species": ["Zr", "Zr", "Zr", "Zr", "Zr", "Zr", "Zn", "Zn", "Zn", "Zn", "Zn", "Zn", "Zr", "Zr", "Zr", "Zr", "Zr", "Zr", "Te", "Te", "Te", "Te", "Te", "Te", "Te", "Be", "Be", "Be", "Be", "Be", "Be", "Te", "Te", "Te", "Te", "Te", "Te", "Be", "Be", "Be", "Te", "Te", "Te", "Be", "Be", "Be", "Te", "Te", "Te", "Be", "Be", "Be", "Te", "Te", "Te", "Be", "Be", "Be", "Te", "Te", "Te", "Be", "Be", "Be", "Te", "Te", "Te", "Be", "Be", "Be", "Te", "Te", "Te", "Be", "Be", "Be", "Te", "Te", "Te", "Be", "Be", "Be", "Be", "Be", "Be", "Te", "Te", "Te", "Te", "Te", "Te", "Te", "Zr", "Zr", "Zr", "Zr", "Zr", "Zr", "Zn", "Zn", "Zn", "Zn", "Zn", "Zn", "Zr", "Zr", "Zr", "Zr", "Zr", "Zr", "Zn", "Zn", "Zn", "Zn", "Zn", "Zn", "Zr", "Zr", "Zr", "Zr", "Zr", "Zr", "Zn", "Zn", "Zn", "Zn", "Zn", "Zn"], "cartesian_positions_angstrom": [[-1.43, 5.54, -18.556], [-0.786, 0.839, -18.55], [1.222, 3.677, -18.556], [-3.424, 2.719, -18.55], [-6.108, 4.607, -18.607], [-4.105, 7.441, -18.598], [-3.824, 5.12, -17.045], [-4.388, 9.757, -17.046], [0.851, 6.043, -16.914], [-1.054, 3.171, -16.916], [-6.448, 6.976, -16.895], [-1.759, 7.896, -16.891], [-6.102, 4.606, -15.309], [-4.103, 7.432, -15.28], [-1.68, 5.572, -15.225], [-3.531, 2.926, -15.238], [1.474, 3.636, -15.226], [-0.67, 0.631, -15.236], [0.707, 6.156, -13.781], [-0.905, 3.054, -13.77], [-4.026, 5.224, -13.325], [-4.18, 9.64, -13.334], [-6.018, 7.159, -10.156], [-2.0, 7.156, -10.15], [2.0, 7.146, -10.116], [-4.011, 6.004, -9.604], [0.004, 0.344, -9.555], [-0.01, 6.027, -9.525], [-1.998, 8.46, -8.06], [-6.006, 8.453, -8.063], [-2.007, 2.811, -8.044], [-4.004, 4.23, -8.006], [-4.004, 9.874, -7.995], [0.0, 4.217, -7.99], [-2.001, 7.075, -6.004], [-6.004, 7.075, -6.004], [-2.001, 1.415, -6.004], [-4.002, 5.66, -6.004], [-8.005, 5.66, -6.004], [0.0, 5.66, -6.004], [-4.002, 4.245, -4.002], [-4.002, 9.905, -4.002], [0.0, 4.245, -4.002], [-2.001, 8.49, -4.002], [-6.004, 8.49, -4.002], [-2.001, 2.83, -4.002], [-2.001, 7.075, -2.001], [-6.004, 7.075, -2.001], [-2.001, 1.415, -2.001], [-4.002, 5.66, -2.001], [-8.005, 5.66, -2.001], [0.0, 5.66, -2.001], [-4.002, 4.245, 0.0], [-4.002, 9.905, 0.0], [0.0, 4.245, 0.0], [-2.001, 8.49, 0.0], [-6.004, 8.49, 0.0], [-2.001, 2.83, 0.0], [-2.001, 7.075, 2.001], [-6.004, 7.075, 2.001], [-2.001, 1.415, 2.001], [-4.002, 5.66, 2.001], [-8.005, 5.66, 2.001], [0.0, 5.66, 2.001], [-4.002, 4.245, 4.002], [-4.002, 9.905, 4.002], [0.0, 4.245, 4.002], [-2.001, 8.49, 4.002], [-6.004, 8.49, 4.002], [-2.001, 2.83, 4.002], [-2.001, 7.075, 6.004], [-6.004, 7.075, 6.004], [-2.001, 1.415, 6.004], [-4.002, 5.66, 6.004], [-8.005, 5.66, 6.004], [0.0, 5.66, 6.004], [-4.004, 9.875, 7.991], [-4.005, 4.207, 7.993], [-0.006, 4.228, 8.005], [-6.011, 8.471, 8.04], [-2.006, 8.45, 8.063], [-1.999, 2.792, 8.065], [-0.018, 0.359, 9.533], [-4.004, 6.006, 9.538], [-0.003, 6.0, 9.6], [-6.012, 7.144, 10.106], [-2.016, 7.144, 10.153], [2.0, 7.156, 10.162], [0.043, 4.814, 13.377], [-4.138, 3.568, 13.422], [-7.267, 5.746, 13.697], [-4.856, 8.293, 13.785], [0.55, 2.458, 15.268], [-4.671, 5.895, 15.274], [2.431, 5.137, 15.266], [-2.522, 8.913, 15.269], [-0.044, 7.007, 15.329], [-2.034, 4.191, 15.351], [-2.41, 6.564, 16.906], [-1.699, 1.81, 16.914], [-5.012, 8.405, 16.989], [-7.096, 5.621, 16.994], [0.259, 4.673, 17.068], [-4.336, 3.672, 17.084], [-0.047, 7.002, 18.624], [0.629, 2.29, 18.595], [-2.043, 4.182, 18.632], [-4.726, 6.065, 18.594], [2.627, 5.117, 18.598], [-2.719, 8.906, 18.599], [-1.707, 1.814, 20.236], [-7.056, 5.6, 20.248], [-4.381, 3.701, 20.23], [0.294, 4.645, 20.236], [-5.042, 8.416, 20.255], [-2.397, 6.551, 20.234], [2.618, 5.119, 21.868], [-2.708, 8.905, 21.871], [-0.048, 7.001, 21.874], [0.62, 2.296, 21.87], [-4.721, 6.052, 21.867], [-2.043, 4.182, 21.874], [-1.73, 1.83, 23.508], [-7.043, 5.59, 23.51], [-4.375, 3.699, 23.492], [0.278, 4.655, 23.507], [-5.027, 8.404, 23.507], [-2.391, 6.544, 23.489]]}}, {"contact_face": "(110)", "contact_strains_percent": [-1.7, -1.7], "area_angstrom2": 45.3, "formula": "Be24Te29Zn16Zr19", "electron_barrier_eV": 1.04, "hole_barrier_eV": 1.37, "interface_energy_J_per_m2": 0.27, "rough_electron_barriers_at_the_semiconductors_upper_and_lower_faces_from_the_field_in_its_middle_eV": [1.12, 0.96], "k_mesh": [6, 4, 1], "largest_force_eV_per_angstrom": 0.08, "relaxation_settled": true, "thickest_mixed_layer_angstrom": 0.2, "contact_atoms": 35, "contact_atoms_over_3.6_angstrom_from_the_semiconductors": 21, "structure_from_the_learned_potential": {"lattice_angstrom": [[0.0, 5.66, 0.0], [-8.005, 0.0, 0.0], [2.064, -0.09, 41.849]], "species": ["Zr", "Zr", "Zr", "Zn", "Zn", "Zn", "Zn", "Zn", "Zr", "Zn", "Zr", "Zr", "Zr", "Zr", "Te", "Te", "Te", "Be", "Be", "Te", "Te", "Te", "Be", "Be", "Be", "Be", "Te", "Te", "Te", "Te", "Be", "Be", "Te", "Te", "Be", "Be", "Te", "Te", "Be", "Be", "Te", "Te", "Be", "Be", "Te", "Te", "Be", "Be", "Te", "Te", "Be", "Be", "Te", "Te", "Be", "Be", "Te", "Te", "Be", "Be", "Be", "Be", "Te", "Te", "Te", "Zr", "Zr", "Te", "Te", "Zn", "Zr", "Zr", "Zn", "Zn", "Zn", "Zr", "Zr", "Zr", "Zr", "Zn", "Zn", "Zn", "Zr", "Zr", "Zr", "Zn", "Zn", "Zn"], "cartesian_positions_angstrom": [[-1.44, 4.152, -19.134], [-6.797, 0.137, -19.069], [-4.126, 1.993, -19.01], [-4.113, 4.849, -18.969], [-6.929, 2.951, -18.933], [-1.35, 1.326, -18.863], [-2.488, 3.194, -16.872], [-5.59, 0.542, -16.751], [-5.212, 3.444, -16.689], [-0.028, 4.71, -16.633], [-2.862, 0.404, -16.553], [-0.018, 1.91, -16.255], [-1.752, 4.189, -14.38], [-6.379, 4.631, -14.339], [-5.742, 1.795, -14.232], [-1.754, 1.341, -13.914], [-3.997, 4.337, -12.123], [-5.939, 2.85, -11.956], [-2.056, 2.774, -11.921], [0.003, 4.188, -11.917], [-5.978, 1.388, -10.028], [-2.015, 1.398, -9.962], [-3.988, 5.637, -10.008], [0.001, 5.691, -9.966], [-5.996, 2.818, -7.998], [-2.003, 2.842, -7.968], [-4.004, 4.234, -8.018], [-7.996, 4.242, -8.009], [-6.004, 1.415, -6.004], [-2.001, 1.415, -6.004], [-4.002, 0.0, -6.004], [0.0, 0.0, -6.004], [-4.002, 4.245, -4.002], [0.0, 4.245, -4.002], [-2.001, 2.83, -4.002], [-6.004, 2.83, -4.002], [-2.001, 1.415, -2.001], [-6.004, 1.415, -2.001], [0.0, 0.0, -2.001], [-4.002, 0.0, -2.001], [0.0, 4.245, 0.0], [-4.002, 4.245, 0.0], [-6.004, 2.83, 0.0], [-2.001, 2.83, 0.0], [-6.004, 1.415, 2.001], [-2.001, 1.415, 2.001], [-4.002, 0.0, 2.001], [0.0, 0.0, 2.001], [-4.002, 4.245, 4.002], [0.0, 4.245, 4.002], [-2.001, 2.83, 4.002], [-6.004, 2.83, 4.002], [-2.001, 1.415, 6.004], [-6.004, 1.415, 6.004], [0.0, 0.0, 6.004], [-4.002, 0.0, 6.004], [-0.004, 4.239, 7.994], [-4.0, 4.206, 8.006], [-1.974, 2.839, 7.986], [-6.025, 2.804, 8.027], [-4.01, 0.334, 9.549], [-0.05, 5.71, 9.902], [-2.013, 1.544, 10.077], [-6.037, 1.39, 10.085], [-7.884, 4.36, 12.009], [-2.043, 2.756, 13.031], [-5.701, 5.56, 13.427], [-2.884, 5.546, 13.102], [-4.875, 2.789, 13.219], [-7.555, 2.035, 13.504], [-0.592, 5.572, 14.926], [-3.504, 4.034, 15.621], [-6.179, 4.876, 15.99], [-3.175, 1.191, 15.708], [-0.853, 2.826, 15.669], [-6.049, 2.032, 15.839], [-4.701, 5.861, 18.106], [-2.135, 2.128, 18.083], [-7.496, 3.795, 18.129], [-4.774, 3.075, 18.135], [-1.964, 5.006, 17.819], [-7.6, 0.901, 17.838], [-3.394, 3.943, 20.471], [-0.768, 5.84, 20.397], [-6.123, 1.965, 20.433], [-3.429, 1.128, 20.462], [-0.775, 2.983, 20.509], [-6.08, 4.821, 20.361]]}, "structure_relaxed_in_r2scan": {"lattice_angstrom": [[0.0, 5.66, 0.0], [-8.005, 0.0, 0.0], [1.997, -0.051, 41.89]], "species": ["Zr", "Zr", "Zr", "Zn", "Zn", "Zn", "Zn", "Zn", "Zr", "Zn", "Zr", "Zr", "Zr", "Zr", "Te", "Te", "Te", "Be", "Be", "Te", "Te", "Te", "Be", "Be", "Be", "Be", "Te", "Te", "Te", "Te", "Be", "Be", "Te", "Te", "Be", "Be", "Te", "Te", "Be", "Be", "Te", "Te", "Be", "Be", "Te", "Te", "Be", "Be", "Te", "Te", "Be", "Be", "Te", "Te", "Be", "Be", "Te", "Te", "Be", "Be", "Be", "Be", "Te", "Te", "Te", "Zr", "Zr", "Te", "Te", "Zn", "Zr", "Zr", "Zn", "Zn", "Zn", "Zr", "Zr", "Zr", "Zr", "Zn", "Zn", "Zn", "Zr", "Zr", "Zr", "Zn", "Zn", "Zn"], "cartesian_positions_angstrom": [[-1.362, 4.222, -19.138], [-6.751, 0.201, -19.074], [-4.1, 1.926, -19.013], [-4.106, 4.753, -19.001], [-6.849, 3.004, -18.978], [-1.327, 1.414, -18.907], [-2.48, 3.109, -16.921], [-5.524, 0.44, -16.676], [-5.21, 3.345, -16.658], [0.032, 4.637, -16.571], [-2.807, 0.295, -16.638], [-0.02, 1.833, -16.279], [-1.901, 4.199, -14.391], [-6.151, 4.618, -14.266], [-5.912, 1.781, -14.158], [-1.834, 1.333, -13.959], [-4.018, 4.329, -12.075], [-6.014, 2.884, -11.921], [-2.033, 2.777, -11.986], [-0.029, 4.254, -11.948], [-6.011, 1.408, -10.014], [-2.034, 1.427, -9.979], [-4.011, 5.668, -10.011], [-0.03, 5.699, -9.98], [-6.011, 2.832, -8.005], [-2.013, 2.845, -7.987], [-4.014, 4.249, -8.012], [-8.012, 4.253, -8.003], [-6.004, 1.415, -6.004], [-2.001, 1.415, -6.004], [-4.002, 0.0, -6.004], [0.0, 0.0, -6.004], [-4.002, 4.245, -4.002], [0.0, 4.245, -4.002], [-2.001, 2.83, -4.002], [-6.004, 2.83, -4.002], [-2.001, 1.415, -2.001], [-6.004, 1.415, -2.001], [0.0, 0.0, -2.001], [-4.002, 0.0, -2.001], [0.0, 4.245, 0.0], [-4.002, 4.245, 0.0], [-6.004, 2.83, 0.0], [-2.001, 2.83, 0.0], [-6.004, 1.415, 2.001], [-2.001, 1.415, 2.001], [-4.002, 0.0, 2.001], [0.0, 0.0, 2.001], [-4.002, 4.245, 4.002], [0.0, 4.245, 4.002], [-2.001, 2.83, 4.002], [-6.004, 2.83, 4.002], [-2.001, 1.415, 6.004], [-6.004, 1.415, 6.004], [0.0, 0.0, 6.004], [-4.002, 0.0, 6.004], [0.003, 4.25, 7.998], [-3.989, 4.219, 8.002], [-1.964, 2.838, 8.003], [-6.018, 2.814, 8.024], [-3.989, 0.338, 9.568], [-0.01, 5.7, 9.945], [-1.981, 1.532, 10.074], [-6.016, 1.422, 10.046], [-7.804, 4.328, 12.043], [-1.986, 2.764, 13.046], [-5.639, 5.49, 13.534], [-2.822, 5.556, 13.135], [-4.811, 2.742, 13.256], [-7.531, 1.861, 13.372], [-0.545, 5.469, 14.946], [-3.522, 4.037, 15.62], [-6.186, 4.85, 16.104], [-3.186, 1.187, 15.696], [-0.895, 2.723, 15.65], [-6.106, 2.057, 15.786], [-4.722, 6.001, 18.108], [-2.157, 2.11, 18.109], [-7.581, 3.732, 18.17], [-4.833, 3.209, 18.093], [-2.018, 4.996, 17.838], [-7.613, 0.839, 17.833], [-3.428, 4.015, 20.441], [-0.791, 5.883, 20.409], [-6.154, 2.011, 20.445], [-3.454, 1.196, 20.495], [-0.827, 3.027, 20.616], [-6.104, 4.856, 20.326]]}}], "notes_on_the_results": {"notes": ["in cells 1 and 2 the two interfaces together are rich in the semiconductor's anions, as the search could choose among a face's endings and add atoms; a real contact with fewer to draw on could have another barrier", "the search could add or remove atoms at the chemical potentials given, as if from a reservoir, and the interface energy includes what that gained; had the two crystals been their only source, with pure elements left over, the same cells would give 0.83 J/m², or less if those elements reacted in turn"]}, "run_times": ["structure search with the learned potential PET-MAD, 3 runs (88 to 128 atoms): 511 to 552 s each on 16 vCPUs (AMD EPYC).", "r²SCAN relaxation in our DFT code, 2 runs (88 to 128 atoms): 72 to 177 s each on 16 vCPUs (AMD EPYC).", "r²SCAN single point in our DFT code (128 atoms): 1,059 s on 16 vCPUs (AMD EPYC).", "r²SCAN single point in our DFT code (88 atoms): 173 s on 16 vCPUs (Intel Xeon)."]}